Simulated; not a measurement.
{"formula": "MnTi4N5", "space_group": "I4/mmm", "property": "Bader charges", "method": {"name": "r²SCAN, with Bader's analysis of the density", "program": "our DFT code", "known_error": "In our tests on over 100 crystals, our DFT code's and VASP's mean charges of an element differed by 0.01 e in the median, and by about 0.3 e at most, in perchlorates, where our DFT code's match a calculation with all the electrons."}, "notes": ["Sites are numbered by element in the order of the structure's list, and are given only where an element's atoms differ by 0.05 e or more.", "A Bader charge is not an oxidation state: in a salt it's usually smaller, and in an alloy it also counts how the atoms share the space.", "Our own script averages the atoms' charges, and gives any maximum of the density on a bond between two like atoms of a non-metal or metalloid to those atoms.", "Electrons between the atoms, as in an electride, count as an atom's unless the density has a maximum there.", "The remaining notes are on the crystal's structure and ground state.", "r²SCAN can give a metal moments that are too large, or that the real one lacks, and can choose the wrong order."], "values": {"mean_charges_e": {"Mn": 1.43, "Ti": 1.87, "N": -1.78}, "charges_of_unlike_sites_e": {"Ti1": 1.84, "Ti2": 1.9, "N1": -1.67, "N2": -1.78, "N3": -1.83}, "mean_basin_volumes_Å3": {"Mn": 8.1, "Ti": 7.6, "N": 11.2}}, "structure": {"cell": {"a": 2.982, "c": 21.309}, "sites": [["Mn", "2a", 0, 0, 0], ["Ti", "4e", 0, 0, 0.2009], ["Ti", "4e", 0, 0, 0.4011], ["N", "2b", 0, 0, 0.5], ["N", "4e", 0, 0, 0.1015], ["N", "4e", 0, 0, 0.3004]], "relaxed_in": "r²SCAN", "starting_structure": "a calculated one, made by putting other elements into a structure from the Materials Project or the Crystallography Open Database and relaxing it with the learned potential PET-OMat"}, "ground_state": {"method": "r²SCAN", "program": "our DFT code", "energy_above_hull_meV_per_atom": 14, "magnetic_order": "antiferromagnetic"}, "run_times": {"this_property": ["Our DFT code, r²SCAN single point with Bader charges (20 atoms, 480 k-points, spin-polarised): 29 s on 16 vCPUs (AMD EPYC)."]}}